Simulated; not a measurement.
{"formula": "Rb3VO2S2", "space_group": "Fmm2", "property": "orbital make-up of the electronic states", "method": {"name": "r²SCAN+rVV10, with Löwdin's projections of the states", "program": "our DFT code", "known_error": "In our tests on 61 crystals, our DFT code and VASP agreed within 0.05 eV on a centre and 1 point on a share nine times in ten, but another choice of orbitals often changes a share by 10 to 60% of itself, and typically moves a centre by 0.1 eV, or by 0.3 for an early metal's d and 0.7 for a metal's p."}, "notes": ["Our DFT code projects the states on free atoms' orbitals, made orthogonal by Löwdin's method, and our own script averages over energy, so counts and shares are approximate.", "A shell's centre is the mean energy of the middle 80% of its filled states, over all its element's atoms, and its marks are the means around their 10% and 90% points. Its count includes its share of the bonds, so a formally empty shell has one too.", "What a shell has below the lowest energy that is counted, as in the 2s bands of N, O and F, is left out, so its count can be short.", "Energies are from the valence-band top, and states are counted down to −12 eV, or −17 for Rb 4p. A shell may have gaps between its marks, so its centre is a mean and needn't be a level. Weight in a distant band can pull a mark far out, and the centre too.", "The shares of the highest filled and the lowest empty state are means over any states that are degenerate with them. Those within 0.3 eV can differ, since a flatter band nearby can outweigh that state.", "The rest of the states lies in shells that aren't named, such as most elements' outer s, or in no orbital, as between the atoms. Most metals' empty p shells aren't projected on, so their neighbours' counts and shares take in part of that weight.", "These states are calculated without spin–orbit coupling, which would split Rb 4p.", "The remaining notes are on the crystal's structure and ground state.", "In our tests on thirteen oxides of pentavalent V, the gap in r²SCAN was from 13% narrower than the measured one to 30% wider, and more often wider."], "caution": "The crystal's structure or ground state is in some doubt; see the notes after the results.", "structure": {"cell": {"a": 10.215, "b": 10.361, "c": 7.884}, "sites": [["Rb", "4a", 0, 0, 0], ["Rb", "8b", 0.25, 0.25, 0.1566], ["V", "4a", 0, 0, 0.5528], ["O", "8d", 0.1322, 0, 0.6765], ["S", "8c", 0, 0.1769, 0.3953]], "relaxed_in": "r²SCAN+rVV10", "starting_structure": "a calculated one, made by putting other elements into a structure from the Materials Project or the Crystallography Open Database and relaxing it with the learned potential PET-OMat"}, "values": {"filled_shells": {"Rb 4p": {"electrons_per_atom": 6.0, "centre_eV": -10.05, "lower_mark_eV": -10.6, "upper_mark_eV": -9.7}, "V 3d": {"electrons_per_atom": 3.3, "centre_eV": -2.97, "lower_mark_eV": -4.3, "upper_mark_eV": -1.6}, "O 2p": {"electrons_per_atom": 4.8, "centre_eV": -2.75, "lower_mark_eV": -3.6, "upper_mark_eV": -1.2}, "S 3p": {"electrons_per_atom": 5.0, "centre_eV": -1.1, "lower_mark_eV": -2.2, "upper_mark_eV": -0.3}}, "shares_within_0.3_eV_of_the_valence_band_top_percent": {"S 3p": 91, "O 2p": 6, "V 3d": 1, "the rest": 3}, "shares_within_0.3_eV_of_the_conduction_band_bottom_percent": {"V 3d": 63, "S 3p": 15, "O 2p": 10, "the rest": 12}, "shares_of_the_highest_filled_state_percent": {"S 3p": 94, "O 2p": 4, "the rest": 2}, "shares_of_the_lowest_empty_state_percent": {"V 3d": 65, "O 2p": 10, "S 3p": 8, "the rest": 17}}, "ground_state": {"method": "r²SCAN+rVV10", "program": "our DFT code", "energy_above_hull_meV_per_atom": 35, "magnetic_order": "none"}, "notes_on_the_results": {"notes": ["The highest energy at which Rb 4p holds most of the states is −9.44 eV, and the next band begins 5.80 eV above that.", "The remaining notes are on the crystal's structure and ground state.", "The crystal's relaxation moved far from the starting structure."]}, "run_times": {"this_property": ["Our DFT code, r²SCAN+rVV10 single point with density of states (8 atoms, 5×5×5 k-mesh, 11×11×11 k-mesh for the density of states): 52 s on 16 vCPUs (Intel Xeon)."]}}